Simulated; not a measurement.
{"material": "amorphous Ge₃₁Sb₁₁S₅₈", "nominal_atomic_percent": {"Ge": 31.0, "S": 58.0, "Sb": 11.0}, "how_its_cells_were_made": "A learned potential (a NEP) cooled 6 melts of about 100 atoms (starting temperature 1200 K) at 0.7 K/ps, under 0.3 GPa, and another, PET-MAD, annealed them. VASP, in r²SCAN+rVV10 without spin, then relaxed each glass's atoms and volume at 0 K. The melts were cooled under a load, which was chosen to bring six trial glasses near their measured densities. So fast a quench leaves more disorder than a real glass has, and the composition may really crystallise or unmix.", "cell": "Number 4 of 6. One cell's values scatter about the glass's.", "atoms_in_the_cell": {"Ge": 32, "S": 60, "Sb": 12}, "structure": {"method": "A learned potential's quench, last relaxed in r²SCAN+rVV10 by our DFT code.", "cubic_cell_side_angstrom": 13.861, "positions_angstrom": {"Ge": [[4.23, 9.97, 3.04], [1.98, 11.38, 3.1], [8.99, 10.18, 9.91], [8.4, 6.77, 12.69], [11.87, 0.68, 12.48], [12.05, 4.4, 2.01], [12.18, 9.6, 3.55], [3.98, 1.98, 4.45], [0.34, 5.49, 7.83], [11.67, 5.21, 12.92], [10.26, 1.29, 1.76], [2.86, 4.46, 2.55], [0.81, 6.1, 0.57], [6.19, 9.32, 13.59], [7.68, 2.48, 3.92], [6.07, 5.39, 10.74], [10.11, 12.59, 1.98], [11.55, 11.34, 12.51], [1.92, 9.46, 9.86], [11.07, 4.81, 9.44], [8.13, 3.06, 9.69], [5.35, 2.04, 11.45], [5.24, 7.69, 3.06], [1.82, 9.09, 13.19], [1.78, 2.42, 7.16], [3.3, 6.98, 7.08], [4.33, 5.65, 4.37], [13.42, 9.61, 0.47], [0.52, 0.81, 10.14], [2.29, 10.53, 5.75], [7.96, 9.85, 2.69], [0.95, 0.14, 6.87]], "S": [[13.28, 4.85, 9.76], [9.66, 5.36, 0.33], [4.35, 13.7, 4.79], [5.51, 6.79, 7.13], [1.51, 7.84, 11.28], [0.17, 13.68, 4.84], [3.75, 3.16, 6.38], [10.43, 6.19, 11.1], [5.97, 7.3, 0.98], [11.07, 13.13, 11.02], [2.26, 2.31, 3.12], [10.36, 5.59, 7.51], [0.16, 3.78, 6.37], [9.56, 11.76, 0.06], [0.0, 10.46, 9.3], [13.53, 7.41, 7.01], [1.26, 4.45, 13.03], [6.93, 4.99, 12.7], [2.44, 5.61, 8.6], [9.86, 11.39, 8.2], [13.17, 0.06, 8.38], [4.3, 2.05, 13.41], [8.25, 2.24, 1.79], [13.24, 2.14, 11.51], [12.91, 13.53, 0.3], [7.31, 2.04, 7.89], [3.75, 10.58, 10.39], [7.6, 2.03, 11.58], [10.56, 9.54, 11.3], [4.61, 3.77, 10.22], [11.28, 6.06, 3.51], [9.45, 8.74, 1.45], [8.88, 11.66, 3.66], [11.67, 2.29, 3.2], [12.19, 12.01, 2.82], [0.55, 9.41, 2.71], [8.18, 0.62, 4.99], [7.7, 5.18, 9.26], [5.23, 7.45, 10.76], [5.59, 2.9, 3.23], [1.48, 13.11, 11.41], [4.98, 0.04, 10.49], [2.93, 9.09, 7.82], [7.25, 11.11, 10.92], [12.61, 10.47, 5.89], [8.31, 4.32, 4.98], [10.44, 2.03, 13.49], [2.4, 12.37, 1.02], [2.44, 12.41, 7.5], [6.21, 12.17, 7.59], [2.07, 2.26, 9.37], [2.45, 6.9, 5.08], [10.35, 2.68, 9.73], [4.53, 10.4, 5.27], [12.81, 7.23, 0.09], [6.14, 10.8, 1.67], [7.21, 8.44, 4.23], [0.61, 5.24, 2.64], [2.61, 7.4, 0.68], [8.4, 8.28, 8.88]], "Sb": [[5.83, 8.73, 8.69], [3.66, 4.52, 13.7], [7.23, 13.26, 9.61], [12.48, 8.38, 9.17], [1.35, 0.42, 13.65], [9.48, 1.28, 6.98], [4.54, 0.01, 7.27], [11.81, 12.68, 5.2], [10.53, 9.25, 7.12], [3.83, 10.83, 12.85], [9.05, 6.51, 2.51], [10.6, 3.79, 5.74]]}}, "density": {"method": "The volume that VASP's r²SCAN+rVV10 gave after the learned potential's quench.", "known_error": "It was about 4% under the measured density in 32 chalcogenide glasses and films.", "g_per_cm3": 3.56}, "thermal_conductivity": {"method": "Calculated by the harmonic theory of Allen and Feldman, in r²SCAN+rVV10 without spin, by our plane-wave PAW DFT code. That relaxed the cell's atoms again at its volume, to 0.003 eV/Å, and found its force constants by perturbation theory, at 300 eV and Γ. They were interpolated to 4×4×4 wavevectors, with the long-ranged forces of the Born charges. A mode's diffusivity sums its couplings to the others by the heat flux, and we gave that sum's delta function a Gaussian's standard deviation of 0.52 meV, which is four spacings of the lower half of the modes. The modes have Bose–Einstein statistics, and the structure is frozen at every temperature. Anharmonicity, the long free paths of sound waves, any electrons' heat and a film's interfaces are left out.", "known_error": "It usually reads low, and it failed its check on changes. For about 35 chalcogenide glasses and films at room temperature, it gave a median of about 0.75 of the measured value, and 0.6 to 1.15 for eight in ten. Most bulk selenides read about 0.7, as did Ge₂Sb₂Te₅, the best-measured film, while one laboratory's films and two Te-rich glasses mostly read high. It followed the changes among bulk Ge–Ga–Se glasses, but among like tellurides it did worse than assuming none. Other temperatures are unchecked, and many such glasses soften or crystallise below 600 K.", "at_300_k_w_per_m_k": 0.239, "along_x_y_and_z_at_300_k_w_per_m_k": [0.267, 0.217, 0.234], "by_temperature_w_per_m_k": {"100 K": 0.193, "150 K": 0.217, "200 K": 0.229, "250 K": 0.235, "300 K": 0.239, "400 K": 0.244, "500 K": 0.246, "600 K": 0.247}}, "dielectric_response": {"method": "Perturbation theory in r²SCAN+rVV10 by our DFT code, on one shifted k-point, with the ions' part from the harmonic modes at Γ. One soft mode can dominate that part in a cell.", "known_error": "These weren't checked against measurements, and defect levels in a quenched cell's gap can inflate them. In 99 chalcogenide cells the electronic constant was a median 6% above that of a method in VASP, and the static one 9%. In this cell, the program warned that the k-points may be too few for this response.", "electronic_dielectric_constant": 7.97, "static_dielectric_constant": 15.2, "mean_born_charges_e": {"Ge": 2.4, "S": -1.82, "Sb": 2.68}}, "run_times": ["r²SCAN+rVV10 relaxation, perturbation theory with a field and Allen–Feldman sums in our DFT code (104 atoms): 609 s on 16 vCPUs (AMD EPYC)."]}